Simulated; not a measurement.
{"fragment": "Ni(iPr-dad)2", "formula": "NiC16H32N4", "covered_by": "Si*, 4 in the cell, or 2.6 a nm²", "abbreviations": {"iPr-dad": "1,4-diisopropyl-1,4-diazabutadiene, C8H16N2"}, "face": "NiSi(111)", "about": "Part of a network of reactions for the thermal atomic layer deposition of NiSi on itself. The slab was cut from the crystal at rev-vdW-DF2's lattice (a = 5.156, b = 3.364, c = 5.600 Å), and is 8.2 Å thick, with its lowest 57% of atoms held and Ni and Si outermost. In rev-vdW-DF2 it had the lowest surface energy, by only 1 to 3%, of 39 endings of 9 low-index faces that aren't polar, each in its smallest cell, at chemical potentials midway between those of the film's equilibria with its two neighbouring solids. In rev-vdW-DF2's tests of this slab with Cl, CO and an adatom, a finer k-mesh than the energies' moved an energy of adsorption by up to 0.01 eV (0.8%), a wider cell (where the site was the same) by 0.009 eV (0.7%), and more held layers by 0.03 eV (2.3%), where the percentages are of those energies' mean size.", "method": "Plane-wave PAW DFT in our DFT code. rev-vdW-DF2 made the structures and vibrations, from starts that learned potentials proposed, and r²SCAN+rVV10, optB88-vdW and RPBE are single points on those structures. optB88-vdW is close kin to rev-vdW-DF2, so their agreement shows little. RPBE has no dispersion, so it binds large fragments too weakly, to the slab and to each other. A star marks what is adsorbed. Energies are electronic, with no zero-point energy unless they say so. PET-MAD ran with D3 dispersion. The slab is Ni56Si64, with its lowest 68 atoms held, in a cell of 1.54 nm² by 30 Å, with a dipole correction. Its k-mesh is 2×2 shifted for structures and 3×3 shifted for energies, which are extrapolated from a Gaussian smearing of 0.2 eV. Each energy had a search for lower electronic states. rev-vdW-DF2's also tested for a magnet, and the other methods have spin only where it found one. In a bond or a structure the slab's atoms are marked (s) and the layer's (l), and z is from the slab's highest atom under the layer alone. Atoms count as bonded within 1.22 times the sum of their covalent radii plus 0.1 Å, and hollows of different stacking aren't told apart. Wavenumbers are with the slab held still, so by the reduced mass the stretch of a bond to one of its atoms is too low, by up to about half where that atom is much the lighter. The layer is held still too, so the stretch of a heavy atom's bond to one of its light atoms can be several times too low. The layer serves as the surface. Its atoms stay near their places in the lowest arrangement found in which all touch the slab, and none of the slab's moves by over about 1.8 Å. Each energy is taken against that layer alone. Whatever the equation names is added to the whole layer. Whether such a layer would form, or last at a process's temperature, isn't tested here.", "the_layer_alone_in_rev-vdW-DF2": {"copies_by_their_bonds": {"Si to 2 Ni and 3 Si": 4}}, "known_errors": ["Against 9 binding energies of H, O and small molecules on Ru, Rh and Ir, derived from measurements, the mean absolute error was 0.33 eV (29% of the mean size) in rev-vdW-DF2, 0.49 (43%) in r²SCAN+rVV10, 0.33 (29%) in optB88-vdW and 0.29 (25%) in RPBE. In rev-vdW-DF2, all of them were too strong. RPBE's error is mostly that of NH₃ and two alkanes, which it binds too weakly or not at all. In rev-vdW-DF2, 7 differences between them of over 0.2 eV (0.61 on average) were 25% off, and 100% had the right sign. So rev-vdW-DF2 missed our pass mark (0.2 eV and 25%, with differences under 50% off and 85% right in sign). Trends between faces are barely tested. No measured case had a halogen, a precursor or a large ligand, or was on Mo or a compound.", "In all 26 whole reactions that were checked against tabulated enthalpies (of metal halides, carbonyls and RuO₄), all four methods put the way from the gaseous precursor to the film too far uphill, by a mean 1.6 to 1.9 eV a molecule (47% to 57% of the mean size). Their spread doesn't show this error, and how it's shared among the steps is unknown.", "That check is of clean faces. Among spectators only two values were checked, water's binding among O on Ru and CO's barrier to burning among O on Rh (with 0.44 of a layer, against the measured 0.5), and the mean absolute error was 0.18 eV (20% of the mean size) in rev-vdW-DF2, 0.33 (37%) in r²SCAN+rVV10, 0.18 (21%) in optB88-vdW and 0.27 (30%) in RPBE. These are too few for a pass.", "A lower arrangement may exist. A fragment that is no step's reactant has seldom had such a start.", "Of 161 random states and tops on covered faces, a search twice as long from another seed found one lower by over 0.1 eV for 29 (18%), by 1.12 eV at most, and only a higher one for 25. It found one for 1 of the 2 that had none.", "In 14 random cases with no spin in the narrower cells, VASP's r²SCAN+rVV10 gave the saddles' heights over their two ends within 0.008 eV of this program's on average (1.0% of their mean size), and 0.04 eV at worst."], "search": "The learned potential PET-MAD relaxed 112 starts, and then 96 changes to the lowest. The starts brought the free molecule down onto the layer, so a lower form may lie behind a barrier. Another learned potential relaxed the lowest again, with more starts. DFT relaxed 4 of the proposed structures.", "reaction": "Ni(iPr-dad)2(g) → Ni(iPr-dad)2*", "its_energy_eV": {"covered": {"rev-vdW-DF2": -1.8, "r²SCAN+rVV10": -1.8, "optB88-vdW": -2.08, "RPBE": 0.58, "range": "2.66 eV, 170% of their mean size (0.28 eV without RPBE)", "signs": "differ, but only by RPBE's"}, "clean": {"rev-vdW-DF2": -2.2, "r²SCAN+rVV10": -2.5, "optB88-vdW": -2.4, "RPBE": 0.35}}, "in_rev-vdW-DF2": {"bonded": "Ni to 1 Si", "bonded_on_the_clean_face": "Ni to 1 Si; N to 1 Si (×2); C to 1 Si", "bonds_to_the_slab_Å": {"Ni1–Si(l)": [2.39]}, "own_bonds_Å": {"C2–C6": 1.53, "C6–C8": 1.53, "Ni1–N12": 1.88, "C6–N12": 1.49, "N12–C13": 1.33, "C13–C15": 1.41, "Ni1–N17": 1.99, "C15–N17": 1.31, "N17–C18": 1.47, "C18–C20": 1.53, "C18–C24": 1.53, "C28–C32": 1.52, "C32–C34": 1.52, "Ni1–N38": 1.95, "C32–N38": 1.46, "N38–C39": 1.31, "C39–C41": 1.44, "Ni1–N43": 1.98, "C41–N43": 1.31, "N43–C44": 1.46, "C44–C46": 1.53, "C44–C50": 1.52}, "bader_charge_e": 0.27, "bader_charges_e": {"Ni1": 0.71, "C2": 0.02, "C6": 0.32, "C8": 0.01, "N12": -1.03, "C13": 0.48, "C15": 0.54, "N17": -1.07, "C18": 0.36, "C20": 0.03, "C24": 0.03, "C28": 0.02, "C32": 0.33, "C34": 0.01, "N38": -1.08, "C39": 0.55, "C41": 0.54, "N43": -1.08, "C44": 0.32, "C46": 0.02, "C50": 0.02}, "work_function_eV": {"the_layer_alone": 4.86, "with_it": 3.35}, "wavenumbers_cm-1": "26 31 43 48 53 57 68 74 77 82 84 94 107 112 123 128 150 155 188 194 203 208 214 219 226 229 232 245 254 270 281 282 287 297 309 333 369 383 392 402 405 410 447 469 490 504 519 552 561 570 604 670 699 780 801 819 824 849 857 877 878 896 900 900 901 920 923 926 932 937 939 995 1007 1050 1058 1085 1094 1099 1101 1104 1130 1133 1143 1145 1153 1157 1162 1230 1246 1256 1269 1273 1276 1283 1297 1305 1330 1334 1342 1343 1345 1352 1360 1363 1363 1366 1385 1419 1421 1422 1423 1424 1426 1432 1435 1436 1438 1440 1442 1442 1446 1452 1454 1457 1472 1528 1541 2620 2644 2914 2926 2932 2933 2936 2940 2941 2942 2947 2952 2993 2998 3001 3004 3006 3006 3007 3009 3010 3011 3012 3012 3013 3027 3029 3029 3034 3037 3065 3083", "structure_Å": "Ni1 0.00 0.00 3.40; C2 3.06 2.56 3.23; H3 3.88 2.91 2.58; H4 3.31 2.83 4.27; H5 2.15 3.11 2.93; C6 2.87 1.05 3.07; H7 2.59 0.86 2.02; C8 4.14 0.27 3.37; H9 4.54 0.48 4.37; H10 4.92 0.54 2.64; H11 3.97 -0.82 3.28; N12 1.72 0.59 3.89; C13 1.91 0.65 5.21; H14 2.85 1.00 5.65; C15 0.82 0.25 6.01; H16 0.88 0.26 7.11; N17 -0.26 -0.13 5.37; C18 -1.45 -0.56 6.10; H19 -2.19 -0.84 5.33; C20 -1.18 -1.79 6.96; H21 -0.76 -2.61 6.36; H22 -2.12 -2.15 7.41; H23 -0.48 -1.57 7.77; C24 -2.05 0.59 6.93; H25 -2.99 0.26 7.40; H26 -1.36 0.90 7.72; H27 -2.27 1.45 6.29; C28 -1.04 3.01 3.90; H29 -1.22 2.86 4.97; H30 -0.01 2.71 3.68; H31 -1.14 4.09 3.67; C32 -2.02 2.23 3.04; H33 -1.80 2.49 1.97; C34 -3.47 2.61 3.32; H35 -4.17 2.21 2.57; H36 -3.79 2.27 4.32; H37 -3.57 3.71 3.28; N38 -1.76 0.79 3.09; C39 -2.68 -0.10 2.86; H40 -3.73 0.16 2.69; C41 -2.26 -1.47 2.86; H42 -2.98 -2.28 2.69; N43 -0.98 -1.68 3.07; C44 -0.41 -3.02 3.03; H45 -0.18 -3.20 1.94; C46 -1.36 -4.14 3.46; H47 -0.82 -5.10 3.43; H48 -2.22 -4.24 2.79; H49 -1.72 -3.97 4.49; C50 0.94 -3.07 3.75; H51 0.82 -2.95 4.83; H52 1.42 -4.04 3.55; H53 1.60 -2.27 3.38; Si(l) 0.36 -0.03 1.03"}, "notes": ["Ni(iPr-dad)2* is bound differently on the clean face (Ni to 1 Si; N to 1 Si (×2); C to 1 Si), so the two faces' values are of unlike states."], "run_times": ["a search for a fragment's layers with the learned potential PET-MAD (148 atoms): 4,664 s on 16 vCPUs (AMD EPYC).", "anneals by molecular dynamics, and relaxations with a learned potential, and not DFT (124 atoms): 151 s on one shared H100.", "relaxations with a learned potential, and not DFT, 2 runs (124 to 177 atoms): 2 to 71 s each on one shared H100.", "rev-vdW-DF2 relaxation of a slab in our DFT code, 6 runs (124 to 177 atoms): 128 to 1,721 s each on 16 vCPUs (AMD EPYC, Intel Xeon).", "rev-vdW-DF2 single point on a slab in our DFT code, with a search for lower electronic states, 4 runs (124 to 177 atoms): 108 to 1,682 s each on 16 vCPUs (AMD EPYC, Intel Xeon).", "a search for a fragment's poses with the learned potential PET-MAD (177 atoms): 3,371 s on 16 vCPUs (Intel Xeon).", "r²SCAN+rVV10 single point on a slab in our DFT code, with a search for lower electronic states, 2 runs (124 to 177 atoms): 608 to 975 s each on 16 vCPUs (AMD EPYC, Intel Xeon).", "optB88-vdW single point on a slab in our DFT code, with a search for lower electronic states, 2 runs (124 to 177 atoms): 136 to 480 s each on 16 vCPUs (AMD EPYC, Intel Xeon).", "RPBE single point on a slab in our DFT code, with a search for lower electronic states, 2 runs (124 to 177 atoms): 50 to 271 s each on 16 vCPUs (AMD EPYC, Intel Xeon).", "rev-vdW-DF2 force constants of an adsorbate by finite differences in our DFT code, 9 runs (177 atoms): 1,008 to 6,339 s each on 16 vCPUs (AMD EPYC, Intel Xeon)."]}